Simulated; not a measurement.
{"reaction": "[Pb(HO₂)(H₂O)₅]⁺ + HO₂⁻ ⇌ [Pb(HO₂)(H₂O₂)(OH)(H₂O)] + 3 H₂O", "what": "Binding of HO₂⁻, to give Pb(II) with 2 × peroxide, at a net charge of 0", "ligand": {"name": "peroxide", "as_a_neutral_molecule": "H₂O₂", "SMILES_without_its_movable_protons,_and_with_its_donors_numbered": "[O-:1][O-:2]"}, "about": "An equilibrium in water at 25 °C and infinite dilution, of the sort that decides what wet etches, cleans and polishes dissolve and keep in solution. A complex here has one central atom, and is given in its lowest form found, with whatever number of bound waters that has. Ions and ligands are crossed to fill series, so many of these species would really precipitate, polymerise or react further, or form too slowly to be seen, and none of that is considered.", "series": ["Binding of HO₂⁻, to give M(II) with 2 × peroxide, at a net charge of 0", "Binding of L, with a charge of −1, to give Pb(II) with 2 × L, at a net charge of 0", "Binding of HO₂⁻, to give Pb(II) with n × peroxide, at a net charge of +2 − n"], "method": {"solvent": "There are two models of the water, both inside a continuum. The fuller one gives each solute 12 explicit outer waters, beyond any that are bound to its centre. The other has no outer waters. The continuum has no hydrogen bonds, and hydrates small or highly charged ions too weakly, so without outer waters a reaction that neutralises charge is often too favourable by many powers of ten.", "structures": "The learned potential OrbMol-v2, with a cheap continuum and corrections from DFT, searched the number of bound waters, the donors, the protons' places, the shape and the conformation. The lowest forms were then relaxed in B3LYP-D4 by PySCF, in C-PCM water with SMD's radii, with def2-SVP on H to F, def2-TZVP on heavier atoms (less the main groups' f functions), and diffuse functions on N, chalcogens and halogens. They were ranked by their free energy in ωB97M-V, the main method, less 8 kJ/mol for each bound water, which is our estimate of its gain from outer waters. The lowest was given outer waters, as were any close second and any likely form with one or two more bound waters, which may last only among outer ones. The lowest of those was then taken, by that method and the potential's vibrations, or by DFT's own where those were in doubt. It's used in every method. The model with no outer waters uses the form from which that cluster was begun, which needn't be its own lowest. Except under its clusters, a species is described below as it is with no outer waters.", "outer_waters": "The learned potential searched about 250 arrangements of the outer waters on that form, and B3LYP-D4 relaxed the whole of the likeliest cluster in which the solute keeps its protons and ligands. Its vibrations are from one-sided differences of DFT's forces, less the potential's estimate of their anharmonic error. A solute X has the chemical potential of X(H₂O)₁₂, less that of (H₂O)₁₂ at a twelfth of the liquid's concentration. One minimum so stands for the liquid's many arrangements. Bound waters may come off as it relaxes, which leaves more than 12 outer ones, and those further ones are subtracted at water's own chemical potential. The solute's conformation isn't searched again among the waters, so it may keep an inner hydrogen bond that they would really open. A free ligand, or an ion with only water's ligands, usually has the mean of two or three independent searches. Any CCSD(T) value with outer waters is ωB97M-V's, plus what CCSD(T) changes in the reaction without them, in which each proton is for this counted as H₃O⁺ less H₂O. There is none if a species has another form among the waters.", "free_energies": "All methods share the terms for nuclear motion: a rigid rotor with B3LYP-D4's unscaled harmonic vibrations, from differences of its forces, with Grimme's free-rotor entropy for modes under about 100 cm⁻¹. Small imaginary wavenumbers, which waters' nearly free turns often give, count as real. The terms include the spin's multiplicity and the symmetry number, which for a complex and its clusters is that of its donors on the nearest ideal polyhedron, halved if it's chiral and its ligand isn't. A linear complex has the whole molecule's, if that is larger. Other forms, conformers and orbital degeneracy aren't counted. Solutes are at 1 mol/L, and water is the pure liquid.", "energies": "Final energies are single points by PySCF, in the def2-TZVPD basis with density fitting, in SMD's continuum of water at 25 °C, with SMD18's radii for Br and I and at least 2 Å for each metal. Elements past Kr have def2's scalar-relativistic core potentials, and there is no other relativity, no spin–orbit coupling and no counterpoise correction. The second continuum is C-PCM, with 1.2 times the van der Waals radii (1.32 Å for H, and at least 2.4 Å for metals) and no surface tensions. The values in a vacuum are on the same structures. There most ions with two or more negative charges don't bind their last electrons, which only the basis holds in. CCSD(T) is a composite estimate of its basis limit in a vacuum, with ωB97M-V's solvation energy added: Hartree–Fock in quadruple zeta, MP2's correlation extrapolated from triple and quadruple zeta (both by PySCF), and Psi4's DLPNO-CCSD(T) less its local MP2 in triple zeta, with its normal cut-offs, but for a tight one on pairs and looser ones on triples. The bases are jun-cc-pV(n+d)Z for H, B to F and Al to Cl, cc-pwCVnZ for the d block, and aug-cc-pwCVnZ less its highest diffuse shell for the heavier p block, with core potentials from Cu on. The d block's outer cores and the heavier p block's d shells are correlated, and other cores are frozen. On 14 small reactions of ours, the local approximation was 0.014 eV (0.6% of their mean size) from canonical CCSD(T) on average, and at most 0.04 eV (3%), and bound every complex a little too weakly.", "water": "With outer waters, a water molecule's chemical potential is the step from (H₂O)₁₂ to (H₂O)₁₃, by the means of about 16 searches of each. Without them, it's that of one molecule in the continuum, at 55.34 mol/L.", "properties": "Charges, spins and Wiberg's bond orders are of ωB97M-V's orbitals in SMD, in intrinsic atomic orbitals that are built on the free atoms' Hartree–Fock orbitals. The frontier levels are that calculation's too, where the lowest empty one is often a diffuse state, and the dipole is about the centre of mass.", "tests": "Of 464 species that were searched again with twice the starts, 13 came out over 14 kJ/mol lower with outer waters, which is 2.5 powers of ten in a constant, and 13 as much higher. The largest fall was 25 kJ/mol. Of 925 searches of outer waters on ions that had several, 1 ended over 25 kJ/mol above their middle one, or the lower of two. Such a stray is left out, but wouldn't be noticed in a complex with a ligand, which nearly always has only one. In 189 reactions with no outer waters, ωB97M-V/def2-QZVPPD was 2.9 kJ/mol from the main method on average (4.2% of their free energies' mean size). In 189 reactions with no outer waters, ωB97M-V by Psi4 was 0.9 kJ/mol from the main method on average (1.3% of their free energies' mean size).", "runs": "The runs below include those on rival forms, whose warnings needn't apply to the forms that are used."}, "results": [{"model": "with 12 outer waters", "equation": "[Pb(HO₂)(H₂O)₅]⁺ + HO₂⁻ ⇌ [Pb(HO₂)(H₂O₂)(OH)(H₂O)] + 3 H₂O", "known_error": "Against 553 binding constants that were measured, or follow from measured constants, ωB97M-V's values with 12 outer waters were 2.5 powers of ten off on average (50% of their mean size), with a mean error of +1.8. The other methods' average misses were: PBE0-D3(BJ) 3.3, r²SCAN-D4 2.9, CCSD(T) 2.5 (on 131). Between like-charged cases that differ only in the ion or the ligand, the 2741 changes were off by 67% of their measured mean size, and 92% of the 1754 of a power of ten or more had the right sign. Within one oxidation state, the 2708 changes were off by 67% of their measured mean size, and 92% of the 1736 of a power of ten or more had the right sign. The check of ωB97M-V, whose marks were 2 powers of ten, 50% and 85%, was missed. For the 172 with a ligand that we class, like this one, as binding by two donors, the mean error was +2.3, with a standard deviation of 1.8. For the 47 with this case's charges, the mean error was +0.0, with a standard deviation of 2.1. For the 24 with this ion, the mean error was +0.6, with a standard deviation of 2.6. Too few have this ligand to give an error for those.", "scatter": "Independent searches of one solute's outer waters scatter by about 6 kJ/mol, which here is a standard deviation of about 1.5 in the value.", "log₁₀ K of binding": {"ωB97M-V": 1.3, "PBE0-D3(BJ)": 3.2, "r²SCAN-D4": 1.3}, "agreement": "The 3 methods agree in sign, and span 1.9, or 146% of ωB97M-V's value. They share the structures and the model of the water, whose errors aren't in that spread."}, {"model": "with no outer waters", "equation": "[Pb(HO₂)(H₂O)₄]⁺ + HO₂⁻ ⇌ [Pb(HO₂)(H₂O₂)(OH)] + 3 H₂O", "known_error": "Against 553 binding constants that were measured, or follow from measured constants, ωB97M-V's values with no outer waters were 9.3 powers of ten off on average (185% of their mean size), with a mean error of +9.3. The other methods' average misses were: PBE0-D3(BJ) 10.0, r²SCAN-D4 10.1, LC-ωPBE-D3(BJ) 10.4, CCSD(T) 9.1 (on 188). Between like-charged cases that differ only in the ion or the ligand, the 2741 changes were off by 121% of their measured mean size, and 93% of the 1754 of a power of ten or more had the right sign. Within one oxidation state, the 2708 changes were off by 120% of their measured mean size, and 93% of the 1736 of a power of ten or more had the right sign. The check of ωB97M-V, whose marks were 2 powers of ten, 50% and 85%, was missed. For the 172 with a ligand that we class, like this one, as binding by two donors, the mean error was +9.8, with a standard deviation of 4.6. For the 47 with this case's charges, the mean error was +7.4, with a standard deviation of 4.2. For the 24 with this ion, the mean error was +7.2, with a standard deviation of 5.2. Too few have this ligand to give an error for those.", "log₁₀ K of binding": {"ωB97M-V": 11.7, "PBE0-D3(BJ)": 12.8, "r²SCAN-D4": 12.3, "LC-ωPBE-D3(BJ)": 13.1, "CCSD(T)": 13.9}, "agreement": "The 5 methods agree in sign, and span 2.2, or 19% of ωB97M-V's value. They share the structures and the model of the water, whose errors aren't in that spread.", "in_another_continuum": {"ωB97M-V in C-PCM": 15.4}}], "free_energy's_parts_kJ_per_mol": {"ωB97M-V energy in a vacuum": -490.9, "ωB97M-V SMD solvation": 463.8, "B3LYP-D4 nuclear motion, with spin and symmetry": -39.4, "total with no outer waters": -66.5, "ωB97M-V change to the model with outer waters": 59.3, "total with 12 outer waters": -7.3}, "species": [{"species": "[Pb(HO₂)(H₂O)₄]⁺", "spin": "singlet", "coordination_number": 5, "shape": "irregular, and nearest to square pyramidal", "opposite_each_other": ["H₂O and H₂O"], "bonds_to_the_centre": [{"donor": "O of HO₂", "B3LYP-D4_lengths_Å": [2.306], "ωB97M-V_bond_orders": [0.48]}, {"donor": "H₂O", "B3LYP-D4_lengths_Å": [2.596, 2.622, 2.631, 2.755], "ωB97M-V_bond_orders": [0.21, 0.21, 0.2, 0.15]}], "ωB97M-V_charges_e": {"Pb": 1.29, "HO₂": -0.68, "H₂O, on average": 0.1}, "the_ligands'_movable_protons_are_on": {"O": 1}, "most_positive_proton": {"on": "O", "ωB97M-V_charge_e": 0.426, "B3LYP-D4_bond_length_Å": 0.971}, "ωB97M-V_levels_eV": {"highest filled": -9.224, "lowest empty": 0.612}, "ωB97M-V_dipole_D": 6.77, "ωB97M-V_SMD_solvation_energy_kJ_per_mol": -356.3, "CCSD_T1_diagnostic": 0.0144, "B3LYP-D4_zero_point_energy_kJ_per_mol": 292.3, "symmetry_number": 4, "searched": {"relaxations by the learned potential": 396, "constitutions ranked by DFT": 57, "forms that DFT began to relax": 9}, "other_forms": [{"form": "[Pb(HO₂)(H₂O)₃]⁺", "spin": "singlet", "shape": "seesaw", "donors": {"O of HO₂": 1, "H₂O": 3}, "the_ligands'_movable_protons_are_on": {"O": 1}, "free_energy_above_it_with_no_outer_waters_kJ_per_mol": {"ωB97M-V": -9.0, "PBE0-D3(BJ)": -10.5, "r²SCAN-D4": -6.6, "LC-ωPBE-D3(BJ)": -12.8}}, {"form": "[Pb(HO₂)(H₂O)₂]⁺", "spin": "singlet", "shape": "trigonal pyramidal", "donors": {"O of HO₂": 1, "H₂O": 2}, "the_ligands'_movable_protons_are_on": {"O": 1}, "free_energy_above_it_with_no_outer_waters_kJ_per_mol": {"ωB97M-V": -11.5, "PBE0-D3(BJ)": -13.3, "r²SCAN-D4": -6.0, "LC-ωPBE-D3(BJ)": -17.9}}], "forms_compared_with_outer_waters": {"about": "Each is from its own search, and as DFT left it. Their free energies are by ωB97M-V and the learned potential's vibrations, and are unsure by about 10 kJ/mol. ", "forms": [{"form": "[Pb(HO₂)(H₂O)₅]⁺", "spin": "singlet", "shape": "pentagonal pyramidal", "donors": {"O of HO₂": 1, "H₂O": 5}, "the_ligands'_movable_protons_are_on": {"O": 1}, "free_energy_kJ_per_mol": 0}, {"form": "[Pb(HO₂)(H₂O)₃]⁺", "spin": "singlet", "shape": "seesaw", "donors": {"O of HO₂": 1, "H₂O": 3}, "the_ligands'_movable_protons_are_on": {"O": 1}, "free_energy_kJ_per_mol": 0}, {"form": "[Pb(HO₂)(H₂O)₄]⁺", "spin": "singlet", "shape": "square pyramidal", "donors": {"O of HO₂": 1, "H₂O": 4}, "the_ligands'_movable_protons_are_on": {"O": 1}, "free_energy_kJ_per_mol": 1}]}, "its_clusters_with_outer_waters": [{"its_form_in_this_cluster": {"form": "[Pb(HO₂)(H₂O)₅]⁺", "spin": "singlet", "shape": "pentagonal pyramidal", "donors": {"O of HO₂": 1, "H₂O": 5}, "the_ligands'_movable_protons_are_on": {"O": 1}}, "hydrogen_bonds_given_to_the_outer_waters": 10, "hydrogen_bonds_taken_from_them": 6, "ωB97M-V_charge_on_them_e": 0.17, "B3LYP-D4_bonds_to_the_centre_Å": {"O of HO₂": [2.351], "H₂O": [2.657, 2.686, 2.708, 2.75, 2.75]}, "ωB97M-V_chemical_potential_less_that_with_no_outer_waters_kJ_per_mol": -7.2}]}, {"species": "HO₂⁻", "spin": "singlet", "the_ligands'_movable_protons_are_on": {"O": 1}, "most_positive_proton": {"on": "O", "ωB97M-V_charge_e": 0.394, "B3LYP-D4_bond_length_Å": 0.971}, "ωB97M-V_most_negative_donor's_charge_e": -0.85, "ωB97M-V_levels_eV": {"highest filled": -8.121, "lowest empty": 1.699}, "ωB97M-V_dipole_D": 3.72, "ωB97M-V_SMD_solvation_energy_kJ_per_mol": -365.7, "CCSD_T1_diagnostic": 0.021, "B3LYP-D4_zero_point_energy_kJ_per_mol": 34.9, "symmetry_number": 1, "searched": {"relaxations by the learned potential": 88, "constitutions ranked by DFT": 1, "forms that DFT began to relax": 3}, "its_clusters_with_outer_waters": [{"hydrogen_bonds_given_to_the_outer_waters": 1, "hydrogen_bonds_taken_from_them": 5, "ωB97M-V_charge_on_them_e": -0.4, "ωB97M-V_chemical_potential_less_that_with_no_outer_waters_kJ_per_mol": -34.4}, {"hydrogen_bonds_given_to_the_outer_waters": 1, "hydrogen_bonds_taken_from_them": 5, "ωB97M-V_charge_on_them_e": -0.4, "ωB97M-V_chemical_potential_less_that_with_no_outer_waters_kJ_per_mol": -32.3}, {"hydrogen_bonds_given_to_the_outer_waters": 1, "hydrogen_bonds_taken_from_them": 4, "ωB97M-V_charge_on_them_e": -0.36, "ωB97M-V_chemical_potential_less_that_with_no_outer_waters_kJ_per_mol": -36.6}]}, {"species": "[Pb(HO₂)(H₂O₂)(OH)]", "spin": "singlet", "coordination_number": 3, "shape": "distorted trigonal pyramidal", "bonds_to_the_centre": [{"donor": "O of HO₂", "B3LYP-D4_lengths_Å": [2.268], "ωB97M-V_bond_orders": [0.5]}, {"donor": "OH of H₂O₂", "B3LYP-D4_lengths_Å": [2.697], "ωB97M-V_bond_orders": [0.17]}, {"donor": "OH", "B3LYP-D4_lengths_Å": [2.27], "ωB97M-V_bond_orders": [0.51]}], "ωB97M-V_charges_e": {"Pb": 1.3, "HO₂": -0.69, "H₂O₂": -0.05, "OH": -0.56}, "the_ligands'_movable_protons_are_on": {"O": 2, "O, bound to the centre": 1}, "most_positive_proton": {"on": "O", "ωB97M-V_charge_e": 0.43, "B3LYP-D4_bond_length_Å": 0.976}, "ωB97M-V_levels_eV": {"highest filled": -9.115, "lowest empty": 0.469}, "ωB97M-V_dipole_D": 12.36, "ωB97M-V_SMD_solvation_energy_kJ_per_mol": -165.8, "CCSD_T1_diagnostic": 0.0185, "B3LYP-D4_zero_point_energy_kJ_per_mol": 146.7, "symmetry_number": 0.5, "searched": {"relaxations by the learned potential": 528, "constitutions ranked by DFT": 75, "forms that DFT began to relax": 17}, "other_forms": [{"form": "[Pb(HO₂)₂(H₂O)]", "spin": "singlet", "shape": "trigonal pyramidal", "donors": {"O of HO₂": 2, "H₂O": 1}, "the_ligands'_movable_protons_are_on": {"O": 2}, "free_energy_above_it_with_no_outer_waters_kJ_per_mol": {"ωB97M-V": -0.9, "PBE0-D3(BJ)": 1.2, "r²SCAN-D4": -0.5, "LC-ωPBE-D3(BJ)": 1.6}}, {"form": "[Pb(HO₂)₂(H₂O)₂]", "spin": "singlet", "shape": "seesaw", "donors": {"O of HO₂": 2, "H₂O": 2}, "the_ligands'_movable_protons_are_on": {"O": 2}, "free_energy_above_it_with_no_outer_waters_kJ_per_mol": {"ωB97M-V": 10.4, "PBE0-D3(BJ)": 11.3, "r²SCAN-D4": 4.9, "LC-ωPBE-D3(BJ)": 16.9}}], "B3LYP-D4_harmonic_wavenumbers_cm⁻¹": "34 66 84 103 128 160 196 237 333 366 387 401 441 674 912 940 1009 1299 1334 1614 2571 3704 3740 3786", "B3LYP-D4_atoms_Å": "Pb 0.000 0.000 0.000; O -1.534 -1.632 -0.356; O -0.921 -2.880 0.096; O -0.701 0.484 -3.288; O 0.410 -0.187 -2.659; O -1.562 1.285 -1.029; H -1.347 -3.027 0.958; H -1.150 0.906 -2.459; H 1.169 0.386 -2.878; H -1.355 2.222 -0.880", "forms_compared_with_outer_waters": {"about": "Each is from its own search, and as DFT left it. Their free energies are by ωB97M-V and the learned potential's vibrations, and are unsure by about 10 kJ/mol. ", "forms": [{"form": "[Pb(HO₂)(H₂O₂)(OH)(H₂O)]", "spin": "singlet", "shape": "seesaw", "donors": {"O of HO₂": 1, "OH of H₂O₂": 1, "OH": 1, "H₂O": 1}, "the_ligands'_movable_protons_are_on": {"O": 2, "O, bound to the centre": 1}, "free_energy_kJ_per_mol": 0}, {"form": "[Pb(HO₂)₂(H₂O)₂]", "spin": "singlet", "shape": "seesaw", "donors": {"O of HO₂": 2, "H₂O": 2}, "the_ligands'_movable_protons_are_on": {"O": 2}, "free_energy_kJ_per_mol": 4}, {"form": "[Pb(HO₂)₂(H₂O)]", "spin": "singlet", "shape": "trigonal pyramidal", "donors": {"O of HO₂": 2, "H₂O": 1}, "the_ligands'_movable_protons_are_on": {"O": 2}, "free_energy_kJ_per_mol": 11}]}, "its_clusters_with_outer_waters": [{"its_form_in_this_cluster": {"form": "[Pb(HO₂)(H₂O₂)(OH)(H₂O)]", "spin": "singlet", "shape": "seesaw", "donors": {"O of HO₂": 1, "OH of H₂O₂": 1, "OH": 1, "H₂O": 1}, "the_ligands'_movable_protons_are_on": {"O": 2, "O, bound to the centre": 1}}, "hydrogen_bonds_given_to_the_outer_waters": 3, "hydrogen_bonds_taken_from_them": 5, "ωB97M-V_charge_on_them_e": -0.14, "B3LYP-D4_bonds_to_the_centre_Å": {"O of HO₂": [2.332], "OH of H₂O₂": [2.791], "OH": [2.318], "H₂O": [2.555]}, "ωB97M-V_chemical_potential_less_that_with_no_outer_waters_kJ_per_mol": -9.5}], "the_first_cluster's_B3LYP-D4_atoms_Å": "Pb 0.000 0.000 0.000; O -1.752 -1.533 -0.131; O -1.334 -2.794 0.464; O -2.510 2.088 -1.231; O -1.931 0.897 -1.805; O -1.335 1.621 0.981; H -2.021 -2.944 1.161; H -2.082 2.059 -0.297; H -1.294 1.254 -2.493; H -0.769 2.322 1.339; O -0.122 1.574 -3.621; H 0.562 2.156 -3.258; H 0.282 0.666 -3.629; O -1.748 -1.209 6.560; H -1.773 -1.193 5.573; H -0.834 -1.443 6.778; O -3.298 0.798 2.549; H -3.699 0.116 1.956; H -2.541 1.156 1.994; O -3.328 -3.010 2.352; H -3.787 -3.839 2.558; H -3.980 -2.437 1.898; O 0.729 -1.007 -3.557; H 1.389 -1.153 -2.861; H -0.088 -1.482 -3.243; O -4.257 -1.009 0.670; H -3.352 -1.177 0.289; H -4.643 -0.273 0.138; O -5.337 2.538 1.906; H -5.014 3.452 1.910; H -4.579 1.995 2.239; O -1.857 -1.146 3.800; H -2.382 -0.373 3.464; H -2.337 -1.918 3.426; O -1.556 -2.210 -2.744; H -1.416 -3.170 -2.614; H -1.688 -1.891 -1.809; O -5.125 1.301 -0.614; H -5.282 1.803 0.218; H -4.232 1.600 -0.901; O -1.246 -4.748 -1.488; H -0.352 -5.122 -1.471; H -1.267 -4.105 -0.738; O 0.404 -0.904 2.355; H -0.425 -0.995 2.903; H 0.966 -0.280 2.841"}], "run_times": ["a search by a learned potential (OrbMol-v2, with a cheap continuum), with single points by B3LYP-D4 in C-PCM water in PySCF, 4 runs (3 to 19 atoms): 18 to 242 s each on 8 vCPUs (AMD EPYC).", "relaxation of the likeliest forms by B3LYP-D4 in C-PCM water, in PySCF, 4 runs (16 to 22 atoms): 292 to 492 s each on 8 vCPUs (AMD EPYC, Intel Xeon).", "a search by a learned potential (OrbMol-v2, with a cheap continuum), with single points and forces by B3LYP-D4 in C-PCM water in PySCF, 4 runs (16 to 22 atoms): 236 to 559 s each on 8 vCPUs (AMD EPYC, Intel Xeon).", "relaxation of the likeliest forms by B3LYP-D4 in C-PCM water, in PySCF, 4 runs (3 to 13 atoms): 17 to 152 s each on 4 vCPUs (AMD EPYC).", "vibrations by B3LYP-D4 in C-PCM water, in PySCF, 6 runs (3 to 13 atoms): 5 to 397 s each on 4 vCPUs (AMD EPYC).", "def2-TZVPD single points in PySCF, in four functionals in SMD water, and in ωB97M-V also in C-PCM and a vacuum, 14 runs (3 to 16 atoms): 11 to 257 s each on 4 vCPUs (AMD EPYC, Intel Xeon).", "vibrations by B3LYP-D4 in C-PCM water, in PySCF, 2 runs (13 to 16 atoms): 158 to 177 s each on 16 vCPUs (AMD EPYC, Intel Xeon).", "a search for forms with more bound waters by a learned potential (OrbMol-v2, with a cheap continuum), with single points by B3LYP-D4 in C-PCM water in PySCF, 2 runs (16 to 22 atoms): 49 to 124 s each on 8 vCPUs (AMD EPYC, Intel Xeon).", "a search of outer waters by a learned potential (OrbMol-v2, with a cheap continuum), 10 runs (39 to 55 atoms): 442 to 1,047 s each on 32 vCPUs (AMD EPYC, Intel Xeon).", "relaxation with outer waters by B3LYP-D4 in C-PCM water, in PySCF, 10 runs (39 to 55 atoms): 289 to 828 s each on 16 vCPUs (AMD EPYC, Intel Xeon).", "def2-TZVPD single points in PySCF, in three functionals in SMD water, 7 runs (46 to 55 atoms): 758 to 1,207 s each on 16 vCPUs (AMD EPYC).", "vibrations with outer waters by B3LYP-D4 in C-PCM water, in PySCF, 7 runs (39 to 55 atoms): 663 to 3,389 s each on 32 vCPUs (AMD EPYC, Intel Xeon).", "def2-TZVPD single points in PySCF, in three functionals in SMD water, 3 runs (39 atoms): 1,070 to 1,214 s each on 8 vCPUs (AMD EPYC)."]}